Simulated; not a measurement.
{"material": "rutile TiO₂ with 2 Y for Ti and 1 W for Ti in 8 formula units, in the lowest arrangement found, stress-free", "wanted": "its energy against competing phases", "series": ["rutile TiO₂ with 2 Y for Ti in 8 formula units, made neutral, in the lowest arrangement found, stress-free: what makes it neutral changes", "rutile TiO₂ with 2 M for Ti and 1 W for Ti in 8 formula units, in the lowest arrangement found, stress-free: M changes", "rutile TiO₂ with 2 Y for Ti and 1 M for Ti in 8 formula units, in the lowest arrangement found, stress-free: M changes", "rutile TiO₂ with n times 2 Y for Ti and 1 W for Ti, in the lowest arrangement found, stress-free: the share changes"], "method": "Plane-wave PAW DFT in VASP 6.6.1 (a patched build, r10), at 0 K and without spin, in a neutral periodic cell, Ti₅Y₂WO₁₆. It has a cutoff of 600 eV, mostly the GW potentials, a correction for Pulay stress, and 16 k-points, moved a quarter of a step off Γ. The learned potential PET-MAD relaxed all 12 distinct arrangements of the added and missing atoms. It then searched for distortions from 202 shaken starts, and PBEsol relaxed its lowest 2 minima and went on from the lowest. The arrangements had two searches, of which the second and longer favoured symmetric ones, and replaced the first only if PBEsol put it 3 meV per formula unit lower. As the cell repeats, its added W and Y atoms form endless rows of sites under 4.7 Å apart. Each functional relaxed the atoms and the lattice itself, and went on downhill wherever a vibration at Γ was unstable, alone or with a strain, whose stiffness was taken from the learned potential. So only distortions with this cell's period were tried. Each other phase has its own search and relaxations, in a cell and on a k-mesh of its own. The α-PbO₂-type cell had no test of its vibrations in DFT. HSE06's energies are for the r²SCAN+rVV10 structures, as PBEsol's on a fine k-mesh plus the hybrid's change from it on a coarse one.", "definitions": "A formula unit is that of the undoped host, TiO₂, with its share of any added or missing atoms. Energies have no zero-point or thermal part, and no surfaces. A cell's framework is the bonds of the cations on Ti's sites, up to 1.3 times each one's mean length. The cell counts as its phase while it keeps most of the ideal framework's bonds, gains few others, and keeps roughly its shape, so it may be tilted, distorted, or rebuilt around a dopant. Coordinations are Hoppe's effective ones.", "known_errors": ["Against measurements, where the first method is judged by marks that were set beforehand.", "The enthalpy from undoped rutile to anatase, brookite and α-PbO₂-type TiO₂, in r²SCAN+rVV10, PBEsol, the LDA and HSE06: 3 changes are off by 169%, 287%, 240% and 305% of their mean size (mark 50%); the sign is right in 0, 0, 0 and 0 of 3 (mark 100%). That misses.", "Every method here puts undoped anatase, brookite and α-PbO₂-type TiO₂ below rutile, though all three are measured to lie above it.", "In four cases, finer k-meshes moved these energies by up to 1.5 meV per formula unit (6% of that difference), and HSE06's by up to 4 meV (1% of that one).", "A doped cell is one arrangement, and not an average over them. So the arrangement, and the cell's shape, can decide the sign of a change, and of a trend with the share.", "The learned potential slightly favours polar forms. Of the first 135 cells that were searched again from another seed, two ended lower, by 1 and 4 meV per formula unit. "], "doubts": ["Some of these results are doubtful; see the notes after them."], "the anatase phase's energy over the rutile one's, in meV per formula unit": {"r²SCAN+rVV10": -82.3, "PBEsol": -104.0, "LDA": -101.5, "HSE06": -124.8, "methods_agree_on_the_sign": "yes"}, "the α-PbO₂-type phase's energy over the rutile one's, in meV per formula unit": {"r²SCAN+rVV10": -233.0, "PBEsol": -202.3, "LDA": -250.8, "HSE06": -173.1, "methods_agree_on_the_sign": "yes"}, "changes": {"from": "rutile TiO₂, stress-free", "the anatase phase's energy over the rutile one's, in meV per formula unit": {"r²SCAN+rVV10": -78.0, "PBEsol": -41.2, "LDA": -66.9, "HSE06": -33.5, "methods_agree_on_the_sign": "yes"}, "the α-PbO₂-type phase's energy over the rutile one's, in meV per formula unit": {"r²SCAN+rVV10": -206.4, "PBEsol": -179.9, "LDA": -222.3, "HSE06": -166.9, "methods_agree_on_the_sign": "yes"}}, "each_phase_in_r²SCAN+rVV10": {"rutile": {"space_group": "Imm2", "a_b_c_A": [4.753, 4.753, 3.162], "volume_per_formula_unit_A3": 35.6, "mean_bond_A_and_coordination": {"Ti": [1.923, 5.1], "W": [1.81, 4.0], "Y": [2.224, 6.0]}, "framework's_bonds": {"ideal": 48, "lost": 4, "new": 0}, "largest_shift_from_an_ideal_site_A": 0.41, "HSE06_gap_eV": 4.05}, "anatase": {"space_group": "P1", "a_b_c_A": [3.723, 3.845, 10.589], "volume_per_formula_unit_A3": 37.21, "mean_bond_A_and_coordination": {"Ti": [1.925, 5.5], "Y": [2.297, 6.6], "W": [1.85, 4.9]}, "framework's_bonds": {"ideal": 48, "lost": 2, "new": 2}, "largest_shift_from_an_ideal_site_A": 1.26, "HSE06_gap_eV": 3.96}, "α-PbO₂-type": {"space_group": "P1", "a_b_c_A": [4.702, 5.56, 5.079], "volume_per_formula_unit_A3": 33.13, "mean_bond_A_and_coordination": {"Ti": [1.933, 5.3], "W": [1.894, 5.4], "Y": [2.324, 7.4]}, "framework's_bonds": {"ideal": 48, "lost": 0, "new": 4}, "largest_shift_from_an_ideal_site_A": 0.62, "HSE06_gap_eV": 4.3}}, "notes_on_the_results": {"doubts": ["The anatase cell is partly rebuilt, since its framework has 2 bonds that the ideal phase lacks.", "The α-PbO₂-type cell is partly rebuilt, since its framework has 4 bonds that the ideal phase lacks."]}, "run_times": ["a search with the learned potential PET-MAD, 3 runs (24 atoms): 102 to 151 s each on 16 vCPUs (AMD EPYC, Intel Xeon).", "a search with the learned potential PET-MAD, 3 runs (24 atoms): 165 to 220 s each on 32 vCPUs (AMD EPYC, Intel Xeon).", "PBEsol relaxation in VASP, 9 runs (24 atoms): 72 to 507 s each on 16 vCPUs (AMD EPYC, Intel Xeon).", "PBEsol forces on displaced atoms in VASP, 10 runs (24 atoms): 834 to 1,828 s each on 16 vCPUs (AMD EPYC, Intel Xeon).", "r²SCAN+rVV10 relaxation in VASP, 3 runs (24 atoms): 416 to 1,245 s each on 16 vCPUs (AMD EPYC, Intel Xeon).", "PBEsol permittivity and Born charges by perturbation theory in VASP, 3 runs (24 atoms): 707 to 1,219 s each on 16 vCPUs (AMD EPYC).", "r²SCAN+rVV10 forces on displaced atoms in VASP, 9 runs (24 atoms): 676 to 1,245 s each on 16 vCPUs (AMD EPYC).", "r²SCAN+rVV10 relaxation under constant forces in VASP, 2 runs (24 atoms): 1,321 to 1,420 s each on 16 vCPUs (AMD EPYC).", "r²SCAN+rVV10 levels on a fine mesh in VASP (24 atoms): 616 s on 16 vCPUs (AMD EPYC).", "PBEsol relaxation under constant forces in VASP, 2 runs (24 atoms): 406 to 502 s each on 16 vCPUs (AMD EPYC, Intel Xeon).", "PBEsol levels on a fine mesh in VASP, 4 runs (24 atoms): 273 to 637 s each on 16 vCPUs (AMD EPYC).", "LDA relaxation in VASP, 3 runs (24 atoms): 94 to 388 s each on 16 vCPUs (AMD EPYC, Intel Xeon).", "LDA forces on displaced atoms in VASP, 7 runs (24 atoms): 155 to 958 s each on 16 vCPUs (AMD EPYC).", "LDA permittivity and Born charges by perturbation theory in VASP (24 atoms): 1,160 s on 16 vCPUs (Intel Xeon).", "LDA relaxation under constant forces in VASP, 2 runs (24 atoms): 269 to 366 s each on 16 vCPUs (AMD EPYC, Intel Xeon).", "LDA levels on a fine mesh in VASP (24 atoms): 555 s on 16 vCPUs (Intel Xeon).", "HSE06 single point in VASP, 3 runs (24 atoms): 839 to 1,098 s each on 32 vCPUs (AMD EPYC, Intel Xeon).", "dielectric-dependent hybrid single point in VASP (24 atoms): 524 s on 32 vCPUs (Intel Xeon)."]}